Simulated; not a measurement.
{"formula": "MgAl2O4", "space_group": "Fd-3m", "property": "thermal expansion", "method": {"name": "the quasi-harmonic approximation to first order (Grüneisen's relation), by finite displacements in r²SCAN", "program": "The DFT code for the forces and stresses, with our own scripts for the phonons and their sums", "known_error": "In our test of r²SCAN on 31 insulators without moments, mostly simple and all bonded in three dimensions, the mean coefficient near 300 K was typically 9% from the measured one, and nine in ten were within 20%."}, "notes": ["The phonons are frozen waves at one special wavevector, in a supercell of 28 atoms, with the crystal pulled and pushed by up to 0.8%.", "The modes and the stiffness are kept as at 0 K, so above 300 K a real crystal's coefficient usually rises further than these do.", "The full quasi-harmonic approximation, which lets the crystal soften as it swells, tends to overshoot in insulators. Here it takes each frequency as a straight line in the strain, which raised its value by 1 to 8% in our test on seven cubic crystals.", "In our test, a finer set of wavevectors typically moved the Grüneisen parameter of a group of modes by under 0.1, but by up to 0.4, and its mean frequency by up to 6%.", "Left out are defects, melting and other changes of phase, and any anharmonicity beyond the modes' shift with strain.", "A mean coefficient is over the directions, and at one temperature unless a range is named. The bulk moduli are Reuss's bound. Those at 0 and 300 K are the static lattice's at those temperatures' volumes, so they have only the softening that comes from swelling. The modes are grouped by frequency, and their Grüneisen parameters are weighted by heat capacity. Those, the thermal pressures and any compliances are at the volume of 0 K with zero-point motion, and the mean coefficient is the thermal pressure over three times the modulus there.", "The remaining notes are on the crystal's structure and ground state.", "The gap in r²SCAN is typically 20 to 30% too narrow, by our tests."], "values": {"mean_linear_expansion_at_300_K_1e-6_per_K": 5.7, "mean_linear_expansion_by_temperature_1e-6_per_K": {"100 K": 0.7, "200 K": 3.6, "300 K": 5.7, "400 K": 6.9, "500 K": 7.5, "700 K": 8.2, "1000 K": 8.6, "1300 K": 8.7}, "mean_linear_expansion_from_300_to_1000_K_1e-6_per_K": 7.8, "fully_quasi_harmonic_expansion_at_300_K_1e-6_per_K": 5.8, "mean_gruneisen_parameter_at_300_K": 1.15, "mean_frequency_by_third_of_the_modes_cm-1": {"lowest": 297, "middle": 456, "highest": 660}, "gruneisen_parameter_by_third_of_the_modes": {"lowest": 0.8, "middle": 1.5, "highest": 1.3}, "part_of_mean_expansion_by_third_of_the_modes_1e-6_per_K": {"lowest": 1.6, "middle": 2.6, "highest": 1.5}, "thermal_pressure_at_300_K_MPa_per_K": 3.3, "zero_point_swelling_percent_of_volume": 0.95, "volume_at_300_K_Å3_per_atom": 9.54, "density_at_300_K_g_per_cm3": 3.54, "static_bulk_modulus_GPa": 201, "bulk_modulus_at_0_K_GPa": 194, "bulk_modulus_at_300_K_GPa": 193, "heat_capacity_at_constant_pressure_at_300_K_J_per_K_mol_atoms": 16.6, "specific_heat_at_300_K_J_per_g_K": 0.818}, "measured": ["The measured bulk modulus is 197.4 GPa, at 293 K, by resonance of a sphere, on a single crystal (Suzuki et al., American Mineralogist, 2000).", "The measured heat capacity is 16.56 J/(K·mol of atoms), at 295 K, by differential scanning calorimetry (Harris et al., Optical Engineering, 2013).", "The measured linear thermal expansion is 5.4 × 10⁻⁶/K, at 293 K, by dilatometry, on a single crystal (Burghartz and Schulz, Journal of Nuclear Materials, 1994).", "The measured Grüneisen parameter is 1.17, at 300 K, from elasticity and thermal expansion (Suzuki et al., American Mineralogist, 2000).", "Measured: Grüneisen parameter 1.41 (fcc, high-temperature limit, thermal expansion data).", "Measured: Grüneisen parameter 1.17 (300 K, resonant-sphere elastic moduli with measured thermal expansion).", "Measured: bulk modulus 196.2 GPa.", "Measured: bulk modulus 192 GPa (spinel, 298 K).", "Measured: density 3.58 g/cm³ (293 K).", "Measured: density 3.578 g/cm³ (spinel, 71.7 wt% Al2O3).", "Measured: density 3.55 g/cm³ (spinel).", "Measured: heat capacity 113 J/(mol K) (spinel).", "Measured: heat capacity 116 J/(mol K), or 16.5 J/(K·mol of atoms) (spinel, 288 to 320 K, mean over range).", "Measured: heat capacity 115.94 J/(mol K) (spinel, 298 K).", "Measured: linear thermal expansion coefficient 7.6 10⁻⁶/K (cubic, 298 K).", "Measured: linear thermal expansion coefficient 7.6 10⁻⁶/K (spinel).", "Measured: linear thermal expansion coefficient 9 10⁻⁶/K (single crystal).", "Measured: volume 9.42 Å³/atom (diffraction).", "Measured: volume 9.87 Å³/atom (diffraction)."], "structure": {"origin_choice": 2, "cell": {"a": 8.084}, "sites": [["Mg", "8a", 0.125, 0.125, 0.125], ["Al", "16d", 0.5, 0.5, 0.5], ["O", "32e", 0.2636, 0.2636, 0.2636]], "relaxed_in": "r²SCAN", "starting_structure": "a measured one from the Crystallography Open Database"}, "ground_state": {"method": "r²SCAN", "program": "dft", "energy_above_hull_meV_per_atom": 0, "magnetic_order": "none"}, "notes_on_the_results": {"notes": ["The wavevectors were chosen by the learned potentials PET-OMAD and PET-MAD, which give 6.1 and 6.4 × 10⁻⁶/K for the mean coefficient, on structures that the potentials relaxed and DFT didn't. In our tests such a set typically missed a denser one's mean coefficient by 1%, and one time in ten by 4%.", "Modes with a negative Grüneisen parameter cancel 2% of what the rest adds to the mean coefficient.", "In DFT the crystal passes our test of stability at the wavevectors that give these numbers, near the volume that zero-point motion gives it. It is stable throughout the zone in the learned potentials PET-OMAD, PET-MAD and PET-OMat, on structures that the potentials relaxed and DFT didn't.", "A separate calculation of its harmonic spectrum, by frozen waves, found no imaginary mode at its own wavevectors."]}, "run_times": {"this_property": ["The learned potential PET-OMAD, relaxation, and quasi-harmonic phonons in supercells (14-atom unit cell): 62 s on 4 vCPUs (AMD EPYC).", "The learned potential PET-MAD, relaxation, and quasi-harmonic phonons in supercells (14-atom unit cell): 66 s on 4 vCPUs (AMD EPYC).", "The learned potential PET-OMat, relaxation, and quasi-harmonic phonons in supercells (14-atom unit cell): 62 s on 4 vCPUs (AMD EPYC).", "r²SCAN single point, 16 runs: from 3 s (14 atoms, 6×6×6 k-mesh) to 29 s (28 atoms, 36 k-points) on 4 vCPUs (Intel Xeon), summing to 3.6 min.", "Together these used 27 vCPU-minutes."]}}